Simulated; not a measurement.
{"conductor": "Mo (bcc)", "grain_boundary": "asymmetric 41.0° boundary (1 -11 7)/(3 -3 1) (Σ57)", "series": ["Asymmetric high-angle grain boundaries in Mo (bcc)", "The asymmetric 41.0° boundary (1 -11 7)/(3 -3 1) (Σ57) in cubic conductors"], "method_of_the_energies": "Plane-wave PAW DFT in our DFT code, at 0 K, without vibrations or spin–orbit coupling. The periodic cell has 255 atoms, and two boundaries about 16 Å apart, which an inversion makes alike. r²SCAN relaxed its atoms (to 0.015 eV/Å, on a coarser mesh, and without the program's test for saddles) and its third vector. The energies are single points on a mesh of 16 k-points in the whole zone, in a single layer along the normal, with a Gaussian smearing of 0.15 eV extrapolated to none, and with the search for lower electronic states on. Those in PBEsol and RPBE are on r²SCAN's structures, scaled evenly to each method's own bulk volume. The plane waves fade out smoothly around 450 eV in r²SCAN, 450 eV in PBEsol and 450 eV in RPBE. The boundary's energy is the excess over the perfect crystal, on the same k-points in the plane, so that much of their error cancels.", "method_of_the_resistance": "Landauer transmission at zero bias between two semi-infinite perfect crystals, from plane-wave PAW DFT in our DFT code, in r²SCAN, PBEsol and LAK (the meta-GGA of Lebeda, Aschebrock and Kümmel), all on one structure. The junction's potential comes from a slab of 379 atoms, with about 15 Å or more of each crystal, k-points that span 38 Å or more, a Gaussian smearing of 0.1 eV and no search for lower electronic states. Each crystal's potential comes from a bulk run of its own. The plane waves fade out smoothly around 450 eV in r²SCAN, 300 eV in PBEsol and 570 eV in LAK. The conductance per area, G, is averaged over the electrons' energies at 300 K, with the atoms at rest, and is summed over 52 inequivalent k-points in r²SCAN, on a fixed mesh of 10×10. With G₁ and G₂ the perfect crystals' ballistic conductances, the specific resistance is 1/G − (1/G₁ + 1/G₂)/2, a formula that takes the arriving electrons' directions to be randomised. 1 fΩ m² is 10⁻¹⁵ Ω m². The junction is one boundary of the periodic cell, cut midway to the next on each side, and not relaxed again. The program's second, refined self-consistent run was left out.", "structure_found_by": "Learned potentials only proposed the structures. 2 independent searches, and one more from their best, made 2,478 trials on the learned NEP89 and PET-MAD-XS, many with annealing, that varied the grains' slide and the boundary's number of atoms. The learned PET-MAD ranked the best. r²SCAN relaxed 5 candidates, and this is the lowest that ended soundly, as the relaxation's mesh ranked them. No larger repeat was tried, and the search kept the boundary to a layer about 10 Å thick.", "tests": "These tests began from our usual meshes, which have a single layer of k-points along the normal. We tested one randomly drawn high-angle boundary in each of nine conductors, in r²SCAN. Grains about 1.7 times as thick changed the energy by at most 3%. Outside MoSi2, they changed the resistance by 4% in Cu and by under 2% in the rest. In six, 18 Å of each crystal in place of 11, and a finer sum over k-points, each changed the resistance by under 1%. MoSi2's changed by 7% with a longer slab and by 2% with a finer sum. Searches twice as long, from other seeds, changed the energy by at most 1.9% for eight boundaries in elemental metals and eight in compounds, but two of their resistances by 5 and 9%. For one boundary each in CoAl, RhAl, IrAl, NiSi and NiSi2, 22 Å of each crystal in place of 15 changed the resistance by at most 0.4%, though a crystal's potential had strayed by up to 0.5 eV. On 15 ordered grain boundaries in 11 conductors, 25 Å of each crystal in the slab changed the resistance by at most 0.5%. As a second code, SIESTA with TBtrans repeated 21 of our smaller general boundaries and faults in PBEsol, on the same structures and by the same formula. Of those, 9 had guests, and all were drawn at random. Our DFT code's whole resistance differed from SIESTA's by a median 0.9%, and by at most 19%.", "lab_check": "This method missed its lab check. As a share of what measured polycrystals show for each boundary crossed, which is itself uncertain by up to twofold, the median resistance of three to five clean general boundaries was about 110% in Al, 30% in Cu and 30% in Ni. Against less certain measurements it was about 110% in Ag, 50% in Au and 90% in Mo. In Zn the search gave too few boundaries to compare. Earlier studies by this method missed too, as real boundaries in bulk metals resisted more than the calculated ones. These energies haven't been compared with measurements.", "geometry": {"chosen": "At random, from the boundaries with unlike planes on the two sides that fit a small periodic cell, are turned by over 15° and lie over 10° from a symmetric one, leaving out those near Σ3 to Σ11. It stands for a general boundary, but isn't a draw from a real film's.", "lower grain": {"plane": "(1 -11 7)", "along_x": "[-1 -2 -3]"}, "upper grain": {"plane": "(3 -3 1)", "along_x": "[-1 -2 -3]"}, "disorientation_deg": 41.0, "that_smallest_equivalent_rotation's_axis_from_the_boundary's_normal_deg": 90, "sigma": 57, "largest_strain_of_either_grain_in_the_plane_percent": 0.0, "r²SCAN_lattice_constants_A": [3.151, 3.151, 3.151]}, "doubts": ["Some of these results are doubtful; see the notes after them."], "energy_J_m2": {"r²SCAN": 2.3, "PBEsol": 2.23, "RPBE": 2.05}, "resistance": {"r²SCAN": {"specific_resistance_fOhm_m2": 0.997, "conductance_per_fOhm_m2": 0.5439, "perfect_crystal's_ballistic_conductance_per_fOhm_m2": {"lower grain": 1.2, "upper grain": 1.18}, "percent_of_channels_reflected": {"lower grain": 54.5, "upper grain": 54.0}, "percent_that_must_reflect_for_want_of_a_channel_at_the_same_wavevector_of_this_cell": {"lower grain": 5.0, "upper grain": 4.0}, "change_in_the_resistance_on_every_other_k_point_percent": -1.2}, "PBEsol": {"specific_resistance_fOhm_m2": 0.957, "conductance_per_fOhm_m2": 0.565, "perfect_crystal's_ballistic_conductance_per_fOhm_m2": {"lower grain": 1.24, "upper grain": 1.22}, "percent_of_channels_reflected": {"lower grain": 54.3, "upper grain": 53.9}, "percent_that_must_reflect_for_want_of_a_channel_at_the_same_wavevector_of_this_cell": {"lower grain": 5.0, "upper grain": 4.0}, "change_in_the_resistance_on_every_other_k_point_percent": -0.2}, "LAK": {"specific_resistance_fOhm_m2": 1.05, "conductance_per_fOhm_m2": 0.5187, "perfect_crystal's_ballistic_conductance_per_fOhm_m2": {"lower grain": 1.15, "upper grain": 1.14}, "percent_of_channels_reflected": {"lower grain": 54.9, "upper grain": 54.4}, "percent_that_must_reflect_for_want_of_a_channel_at_the_same_wavevector_of_this_cell": {"lower grain": 5.0, "upper grain": 4.0}, "change_in_the_resistance_on_every_other_k_point_percent": -2.0}}, "its_range_across_methods_as_percent_of_their_mean": 9.7, "resistivity_that_one_such_boundary_across_a_line_every_10_nm_would_add_uOhm_cm": {"r²SCAN": 9.97, "PBEsol": 9.57, "LAK": 10.5}, "resistance_over_that_of_a_wall_that_scatters_every_electron_at_random": {"r²SCAN": 1.2, "PBEsol": 1.2, "LAK": 1.2}, "copper_by_the_same_methods": {"of": "the same boundary", "specific_resistance_fOhm_m2": {"r²SCAN": 0.194, "PBEsol": 0.192, "LAK": 0.199}, "this_one's_over_that": {"r²SCAN": 5.1, "PBEsol": 5.0, "LAK": 5.3}}, "another_form_of_this_boundary": {"about": "In r²SCAN, the next form, as the relaxation's mesh ranked them.", "energy_J_m2": 2.33, "specific_resistance_fOhm_m2": 0.925}, "the_boundary": {"about": "In r²SCAN, against the perfect crystal with as many atoms. An atom is disturbed if its dozen or so nearest neighbours lie, as a root mean square, over 0.27 Å from their places on either side.", "repeat's_area_A2": 129.8, "excess_volume_A3_per_A2": 0.23, "disturbed_atoms_per_nm2": 36.2, "thickness_of_their_layer_A": 5.9, "change_in_pairs_within_3.8_A_per_nm2": {"Mo–Mo": -8.5}, "shortest_distances_A": {"Mo–Mo": {"here": 2.4, "in_the_bulk": 2.73}}, "roomiest_hole's_distance_to_its_atoms_A": {"here": 2.18, "in_the_bulk": 1.76}}, "structure": {"repeat_in_the_plane_A": [[11.7891, 0.0, 0.0], [4.2104, 11.0116, 0.0]], "lower_crystal": {"fills_the_heights_below_A": 0.0, "vectors_A": [[4.2104, 11.0116, 0.0], [-11.7891, 0.0, 0.0], [3.3683, -3.9925, 0.1205]], "atoms_A": [["Mo", 6.316, 7.502, -0.06]]}, "atoms_between_A": [["Mo", 9.685, 3.511, 0.075], ["Mo", 5.481, 10.537, 0.195], ["Mo", 8.848, 6.54, 0.308], ["Mo", 12.225, 2.543, 0.442], ["Mo", 8.007, 9.57, 0.551], ["Mo", 11.378, 5.571, 0.678], ["Mo", 2.964, 1.585, 0.801], ["Mo", 10.524, 8.599, 0.902], ["Mo", 2.109, 4.602, 1.041], ["Mo", 5.475, 0.606, 1.171], ["Mo", 13.038, 7.623, 1.25], ["Mo", 4.627, 3.629, 1.389], ["Mo", 12.177, 10.651, 1.483], ["Mo", 3.765, 6.658, 1.613], ["Mo", 7.164, 2.662, 1.744], ["Mo", 14.717, 9.684, 1.837], ["Mo", 6.304, 5.699, 1.953], ["Mo", 9.671, 1.721, 2.098], ["Mo", 5.448, 8.745, 2.197], ["Mo", 8.84, 4.733, 2.34], ["Mo", 0.431, 0.752, 2.463], ["Mo", 8.02, 7.774, 2.578], ["Mo", 11.382, 3.793, 2.714], ["Mo", 7.168, 10.813, 2.851], ["Mo", 10.528, 6.8, 2.974], ["Mo", 2.124, 2.82, 3.133], ["Mo", 9.685, 9.82, 3.247], ["Mo", 13.034, 5.811, 3.361], ["Mo", 4.65, 1.803, 3.474], ["Mo", 12.154, 8.799, 3.551], ["Mo", 3.753, 4.821, 3.665], ["Mo", 7.179, 0.813, 3.812], ["Mo", 14.72, 7.851, 3.856], ["Mo", 6.343, 3.847, 3.954], ["Mo", 13.868, 10.881, 4.009], ["Mo", 5.483, 6.957, 4.158], ["Mo", 8.846, 3.0, 4.477], ["Mo", 4.553, 10.055, 4.537], ["Mo", 7.988, 6.041, 4.601], ["Mo", 11.382, 2.107, 4.675], ["Mo", 7.119, 9.05, 4.753], ["Mo", 10.474, 5.082, 4.962], ["Mo", 2.153, 1.049, 5.13], ["Mo", 9.71, 7.958, 5.388], ["Mo", 13.138, 4.0, 5.616], ["Mo", 8.783, 10.932, 5.751], ["Mo", 12.193, 6.948, 5.767], ["Mo", 3.828, 2.987, 5.84], ["Mo", 3.013, 6.032, 5.932], ["Mo", 11.251, 10.018, 5.937], ["Mo", 5.608, 5.074, 5.98], ["Mo", 6.426, 1.981, 5.993], ["Mo", 13.736, 9.013, 6.04], ["Mo", 9.434, 0.994, 6.261], ["Mo", 4.702, 8.17, 6.344], ["Mo", 10.671, 3.667, 7.006], ["Mo", 7.635, 8.04, 7.063], ["Mo", 6.051, 10.266, 7.07], ["Mo", 12.064, 1.432, 7.095], ["Mo", 8.155, 5.366, 7.207], ["Mo", 8.199, 2.799, 7.746], ["Mo", 15.081, 10.102, 7.819], ["Mo", 5.594, 6.335, 8.019], ["Mo", 12.376, 10.988, 8.146], ["Mo", 5.663, 3.587, 8.176], ["Mo", 3.042, 7.313, 8.248], ["Mo", 3.164, 4.534, 8.289], ["Mo", 5.661, 0.914, 8.306], ["Mo", 12.405, 8.277, 8.318], ["Mo", 3.093, 1.823, 8.421], ["Mo", 9.881, 9.19, 8.478], ["Mo", 12.426, 5.549, 8.51], ["Mo", 9.918, 6.512, 8.873], ["Mo", 12.546, 2.95, 9.106], ["Mo", 7.512, 10.2, 9.122], ["Mo", 9.895, 3.872, 9.495], ["Mo", 0.702, 0.174, 9.52], ["Mo", 7.42, 7.466, 9.553], ["Mo", 9.963, 1.197, 9.742], ["Mo", 4.904, 8.528, 9.815], ["Mo", 7.395, 4.793, 9.889], ["Mo", 7.377, 2.088, 10.23], ["Mo", 14.105, 9.463, 10.241], ["Mo", 4.81, 5.743, 10.324], ["Mo", 11.583, 10.393, 10.52], ["Mo", 4.828, 3.023, 10.542], ["Mo", 14.078, 6.715, 10.564], ["Mo", 11.564, 7.684, 10.815], ["Mo", 4.865, 0.347, 10.85], ["Mo", 2.327, 4.01, 10.857], ["Mo", 11.587, 5.012, 11.207], ["Mo", 9.106, 8.64, 11.216], ["Mo", 2.355, 1.324, 11.238], ["Mo", 9.086, 5.956, 11.612], ["Mo", 11.591, 2.29, 11.624], ["Mo", 6.557, 9.624, 11.65], ["Mo", 9.081, 3.248, 11.988], ["Mo", 15.81, 10.608, 11.999], ["Mo", 6.554, 6.933, 12.016], ["Mo", 9.07, 0.558, 12.336], ["Mo", 4.013, 7.903, 12.358], ["Mo", 6.55, 4.209, 12.371], ["Mo", 13.269, 8.85, 12.694], ["Mo", 6.537, 1.502, 12.699], ["Mo", 4.005, 5.172, 12.721], ["Mo", 10.752, 9.814, 13.047], ["Mo", 13.268, 6.15, 13.053], ["Mo", 4.009, 2.469, 13.064], ["Mo", 10.758, 7.111, 13.406], ["Mo", 8.231, 10.777, 13.412], ["Mo", 1.485, 3.445, 13.417], ["Mo", 10.754, 4.411, 13.784], ["Mo", 1.491, 0.743, 13.789], ["Mo", 8.238, 8.075, 13.791], ["Mo", 10.754, 1.71, 14.149], ["Mo", 5.701, 9.05, 14.151], ["Mo", 8.236, 5.373, 14.157], ["Mo", 14.958, 10.016, 14.507], ["Mo", 8.227, 2.663, 14.512], ["Mo", 5.697, 6.336, 14.518], ["Mo", 12.43, 10.972, 14.864], ["Mo", 3.166, 7.302, 14.872], ["Mo", 5.697, 3.627, 14.875], ["Mo", 12.433, 8.27, 15.229], ["Mo", 3.166, 4.598, 15.233], ["Mo", 5.702, 0.921, 15.233], ["Mo", 3.174, 1.894, 15.594], ["Mo", 12.433, 5.568, 15.594], ["Mo", 9.916, 9.231, 15.594]], "upper_crystal": {"fills_the_heights_above_A": 15.775, "vectors_A": [[-2.5262, 3.6705, 0.0], [-6.7366, -7.3411, 0.0], [0.0, -2.7046, 0.3614]], "atoms_A": [["Mo", 3.174, 1.894, 15.594]]}}, "notes_on_the_results": {"doubts": ["In r²SCAN another form, within 0.03 J/m² of this one, resists 7% less."]}, "run_times": ["r²SCAN relaxation of the bulk, in our DFT code (1 atoms): 6 s on 16 vCPUs (AMD EPYC).", "search for the boundary's low forms, on the learned potentials NEP89, PET-MAD-XS and PET-MAD, 3 runs: 2,126 to 2,150 s each on 32 vCPUs (Intel Xeon).", "r²SCAN relaxation of a form of the boundary, in our DFT code, 4 runs (247 to 255 atoms): 343 to 870 s each on 16 vCPUs (AMD EPYC, Intel Xeon, Intel Xeon 6975P-C).", "r²SCAN single points of the grains' perfect crystals, in our DFT code (1 atoms): 6 s on 16 vCPUs (AMD EPYC).", "r²SCAN relaxation of a form of the boundary, in our DFT code (273 atoms): 659 s on 32 vCPUs (AMD EPYC 9755).", "r²SCAN single point of the bicrystal, in our DFT code, 2 runs (255 to 273 atoms): 164 to 192 s each on one H100.", "r²SCAN single points of the grains' perfect crystals, in our DFT code (1 atoms): 17 s on one H100.", "PBEsol relaxation of the bulk, in our DFT code (1 atoms): 7 s on 16 vCPUs (AMD EPYC).", "PBEsol single point of the bicrystal, in our DFT code (255 atoms): 97 s on one H100.", "PBEsol single points of the grains' perfect crystals, in our DFT code (1 atoms): 24 s on one H100.", "RPBE relaxation of the bulk, in our DFT code (1 atoms): 9 s on 16 vCPUs (AMD EPYC).", "RPBE single point of the bicrystal, in our DFT code (255 atoms): 103 s on one H100.", "RPBE single points of the grains' perfect crystals, in our DFT code (1 atoms): 11 s on one H100.", "r²SCAN transmission in our DFT code, 2 runs (379 to 387 atoms): 427 to 437 s each on one H100.", "PBEsol transmission in our DFT code (379 atoms): 390 s on one H100.", "LAK transmission in our DFT code (379 atoms): 1,052 s on one H100."]}